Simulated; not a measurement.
{"formula": "BaPd2Sb2", "space_group": "P4/nmm", "property": "surface energy and work function", "of": {"face": "(0 0 1)", "terminations": ["Pd, with 2 Sb at 1.33 Å beneath it as cut", "Ba, with Sb at 1.31 Å beneath it as cut"]}, "method": {"name": "r²SCAN on a slab", "program": "dft", "known_error": "In our r²SCAN tests, work functions were 0.2 eV too low on average and up to 0.7 (37 faces of 16 crystals), and five elements' mean surface energies within 21% of measurement; compounds' are untested."}, "notes": ["The surface stress is rough: in our test on one face of a metal, it went from 0.8 to 1.9 N/m with the mesh and the thickness.", "The cut breaks 17.6 Ba–Pd (3.66 Å), 17.6 Ba–Sb (3.65 Å) and 4.4 Pd–Sb (2.74 Å) bonds per nm², for the two new faces together.", "The slab's two sides differ, so its energy and stress are their means, and any pair of numbers is in the order of the terminations.", "The slab is bare and stoichiometric. A learned potential (PET-OMat) chose its cut and starting positions, from which r²SCAN relaxed it, with its middle held. A reconstruction may have been missed, and no other thickness was tried.", "The values leave out spin–orbit coupling."], "structure": {"origin_choice": 2, "cell": {"a": 4.771, "c": 10.791}, "sites": [["Ba", "2c", 0.25, 0.25, 0.2442], ["Pd", "2a", 0.75, 0.25, 0], ["Pd", "2c", 0.25, 0.25, 0.6231], ["Sb", "2b", 0.75, 0.25, 0.5], ["Sb", "2c", 0.25, 0.25, 0.8773]], "relaxed_in": "r²SCAN", "starting_structure": "a calculated one from the Materials Project", "slab": {"atoms": 10, "thickness_A": 10.8, "surface_cell": {"a": 4.77, "b": 4.77, "gamma": 90.0}}}, "values": {"mean_surface_energy_J_per_m2": 0.85, "work_function_eV": [4.54, 1.64], "mean_tensile_surface_stress_averaged_over_directions_N_per_m": 0.1, "outer_atoms_move_out_from_slab_middle_A": [{"Pd": -0.21}, {"Ba": -0.23}]}, "ground_state": {"method": "r²SCAN", "program": "dft", "energy_above_hull_meV_per_atom": 0, "magnetic_order": "none"}, "notes_on_the_results": {"notes": ["Another cut of this face gives 0.89 J/m², as the mean of its two sides."]}, "run_times": {"this_property": ["The learned potential PET-OMat, first guess at the structure, which DFT may not use (10 atoms): 11 s on 4 vCPUs (AMD EPYC).", "The learned potential PET-OMat, screening and relaxations of candidate slabs, 4 runs (at most 112 atoms): from 26 s (1 face) to 5.3 min (13 faces) on 16 vCPUs, summing to 7.7 min.", "r²SCAN relaxation in a fixed cell, 5 runs (cell with vacuum): from 20 s (10 atoms, 64 k-points, 5 steps) to 80 s (30 atoms, 32 k-points, 6 steps) on 16 vCPUs (AMD EPYC), summing to 4.2 min.", "r²SCAN single point, 8 runs: from 19 s (10 atoms, 1,008 k-points) to 80 s (30 atoms, 72 k-points, cell with vacuum) on 16 vCPUs (AMD EPYC), summing to 5.4 min.", "r²SCAN single point (10 atoms, 144 k-points, cell with vacuum): 31 s on 4 vCPUs (AMD EPYC).", "Together these used 4.7 vCPU-hours.", "These runs were for 5 cuts of its faces together."]}}